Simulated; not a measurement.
{"formula": "Si2Se3S", "space_group": "Cm", "property": "self-trapping of a carrier as a small polaron", "of": {"carrier": "hole"}, "method": {"name": "r²SCAN+rVV10 supercell at one k-point, searched from several distortions in PBEsol, with the carrier's self-interaction avoided by taking its energy from an orbital of the distorted, neutral cell and its forces from a run with a twentieth of it", "program": "VASP 6.6.1, with our DFT code for the permittivities", "known_error": "In 34 cases in oxides and halides, of which only three were free holes, it agreed with measurement on whether a carrier traps itself."}, "notes": ["A starting distortion around a single atom was calculated for Se and S, and for no other element.", "Only a few of the crystal's bonds and sites were distorted, so a trap elsewhere isn't ruled out.", "The remaining notes are on the crystal's structure and ground state.", "The gap in r²SCAN+rVV10 is typically 20 to 30% too narrow, by our tests."], "structure": {"cell": {"a": 11.293, "b": 5.759, "c": 5.856, "beta": 121.02}, "sites": [["Si", "4b", 0, 0.2467, 0], ["Se", "2a", 0.1249, 0, 0.3472], ["Se", "2a", 0.3727, 0, 0.0863], ["Se", "2a", 0.6225, 0, 0.9012], ["S", "2a", 0.8865, 0, 0.6876]], "relaxed_in": "r²SCAN+rVV10", "starting_structure": "a calculated one from the Open Quantum Materials Database"}, "values": {"trapping_energy_eV": 0.0}, "ground_state": {"method": "r²SCAN+rVV10", "program": "our DFT code", "energy_above_hull_meV_per_atom": 17, "magnetic_order": "none"}, "notes_on_the_results": {"notes": ["The supercell has 48 atoms, and its images lie 11.5 Å apart. In that cell, at one mean-value k-point, away from Γ, VASP relaxed six starting distortions with PBEsol, in which none bound the hole, and then the likeliest of them with r²SCAN+rVV10. In r²SCAN+rVV10, at that k-point, the undistorted cell's highest filled orbital is 86% on Se and 14% on S, counting only what lies within spheres about the atoms.", "No self-trapped hole was found. From the likeliest starting structure it spread too far to count as localised in both functionals, even when the forces that it exerts on the atoms were artificially increased. So the trapping energy is given as 0. A large polaron, wider than the cell, isn't ruled out."]}, "run_times": {"this_property": ["Our DFT code, r²SCAN single point, 2 runs (6 atoms): 9 s (60 k-points) and 13 s (245 k-points) on 4 vCPUs (AMD EPYC).", "Our DFT code, r²SCAN single point with band energies, 2 runs (6 atoms, 60 k-points): 8 s (bands at 15 k-points) and 16 s (bands at 118 k-points) on 4 vCPUs (AMD EPYC).", "Our DFT code, r²SCAN DFPT Γ-point phonons, permittivity and Born charges with their ground state (6 atoms, 120 k-points, further k-points of its own for the field's response): 22 s on 16 vCPUs (AMD EPYC).", "pydefect, finite-size charge corrections, 5 runs: 2 to 3 s each on 4 vCPUs (AMD EPYC), summing to 12 s."]}}